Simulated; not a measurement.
{"formula": "Zr6FeZn", "space_group": "C2/m", "property": "magnetic ground state among collinear orders", "method": {"name": "r²SCAN", "program": "dft", "known_error": "On metals of V to Ni other than oxides and halides in our tests, it told rightly whether a magnet has a net moment or is an antiferromagnet in 82 of 96, made strong magnets' net moments 14% too large on average, and gave moments to 13 of 22 that have no magnetic order. Its competing phases and elements may have used any of our builds. Put on one zero, their energies agreed within 0.13 meV per atom in nine of ten, but about one magnetic run in fifty ended in another state."}, "notes": ["The moments are spins alone, and a site's is that within a sphere whose radius is about 0.4 of its atom's shortest bond.", "A label such as Zr1 counts that element's sites, in the structure's order.", "r²SCAN puts the magnetic metals Cr, Fe and Co too low in energy beside many of their compounds, so one that has been made can seem unstable, most of all where that element is among its competing phases.", "Plain r²SCAN's moments in the antiferromagnetic metals that we tested were about right where the measured ones are large, but 1 to 2 μB too high where those are about 2 μB or less. Plain r²SCAN also gives moments, small or large, to many metals that have no magnetic order."], "caution": "Some of these results are doubtful; see the notes after them.", "structure": {"cell": {"a": 5.982, "b": 9.398, "c": 5.907, "beta": 101.23}, "sites": [["Zr", "4i", 0.2597, 0, 0.3806], ["Zr", "8j", 0.1543, 0.1998, 0.756], ["Fe", "2a", 0, 0, 0], ["Zn", "2b", 0, 0.5, 0]], "relaxed_in": "r²SCAN", "starting_structure": "a calculated one from the Alexandria database"}, "values": {"magnetic_order": "antiferromagnetic", "kind_of_order_is_decided_in_this_method": true, "net_moment_μB_per_formula_unit": 0.0, "site_moments_μB": {"Zr1": [0.07, -0.07], "Zr2": [0.07, -0.07, 0.04, -0.04], "Fe": [1.21, -1.21]}, "list_of_orders": [{"order": "the ground state's order (spins opposed in half of the Fe–Fe pairs at 5.57 Å and none at 5.91 Å)", "energy_meV_per_magnetic_atom": -16.7}, {"order": "spins opposed in half of the Fe–Fe pairs at 5.57 Å and all at 5.91 Å", "energy_meV_per_magnetic_atom": -9.1}, {"order": "spins opposed in none of the Fe–Fe pairs at 5.57 Å and all at 5.91 Å", "energy_meV_per_magnetic_atom": -0.2}, {"order": "parallel spins on Fe", "energy_meV_per_magnetic_atom": 0}, {"order": "spins opposed in all of the Fe–Fe pairs at 5.57 Å and none at 5.91 Å", "energy_meV_per_magnetic_atom": 6.3}]}, "ground_state": {"method": "r²SCAN", "program": "dft", "energy_above_hull_meV_per_atom": 113}, "notes_on_the_results": {"notes": ["By their coarse meshes of k-points, the list's energies can be several meV off.", "Spins are opposed in half of the Fe–Fe pairs at 5.57 Å and in none at 5.91 Å. The spins form alternating (110) layers, 5.0 Å apart.", "This is the lowest state found from 11 collinear starts. The list's distances and energies, per Fe, are from rougher runs with fewer k-points, on the structure relaxed from parallel spins. With the two compared states relaxed and with the full k-points, this state lies 16.2 meV per Fe below the state whose large Fe spins are parallel. The list leaves out further states, from +7.0 up."]}}